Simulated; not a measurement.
{"formula": "HoBi2O4Cl", "space_group": "P4/mmm", "property": "orbital make-up of the electronic states", "method": {"name": "r²SCAN, with Löwdin's projections of the states", "program": "our DFT code", "known_error": "In our tests on 61 crystals, our DFT code and VASP agreed within 0.05 eV on a centre and 1 point on a share nine times in ten, but another choice of orbitals often changes a share by 10 to 60% of itself, and typically moves a centre by 0.1 eV, or by 0.3 for an early metal's d and 0.7 for a metal's p."}, "notes": ["Our DFT code projects the states on free atoms' orbitals, made orthogonal by Löwdin's method, and our own script averages over energy, so counts and shares are approximate.", "A shell's centre is the mean energy of the middle 80% of its filled states, over all its element's atoms, and its marks are the means around their 10% and 90% points. Its count includes its share of the bonds, so a formally empty shell has one too.", "What a shell has below the lowest energy that is counted, as in the 2s bands of N, O and F, is left out, so its count can be short.", "Energies are from the valence-band top, and states are counted down to −12 eV, or −17 for Bi 6s. A shell may have gaps between its marks, so its centre is a mean and needn't be a level. Weight in a distant band can pull a mark far out, and the centre too.", "The shares of the highest filled and the lowest empty state are means over any states that are degenerate with them. Those within 0.3 eV can differ, since a flatter band nearby can outweigh that state.", "The rest of the states lies in shells that aren't named, such as most elements' outer s, or in no orbital, as between the atoms. Most metals' empty p shells aren't projected on, so their neighbours' counts and shares take in part of that weight.", "The d shell of Ho is wide enough to take in part of the neighbours' states, so its weight in the filled states can be too high.", "These states are calculated without spin–orbit coupling, which would split Bi 6p.", "The remaining notes are on the crystal's structure and ground state.", "Ho is calculated as trivalent, with its 4f electrons held in the core, so their moment and levels are left out. Its PAW file is pslibrary's, regenerated with an added f projector that was set by agreement with VASP.", "The gap in r²SCAN is typically 20 to 30% too narrow, by our tests.", "With spin–orbit coupling a gap in r²SCAN is usually too narrow, so it needn't be nearer the real one than the gap without.", "The ground state's values with spin–orbit coupling are our DFT code's without it, plus the changes that VASP finds in r²SCAN, since our DFT code can't add it with our PAW files that hold 4f electrons in the core."], "caution": "The crystal's structure or ground state is in some doubt; see the notes after the results.", "structure": {"cell": {"a": 3.848, "c": 8.965}, "sites": [["Ho", "1a", 0, 0, 0], ["Bi", "2h", 0.5, 0.5, 0.2766], ["O", "4i", 0, 0.5, 0.1523], ["Cl", "1b", 0, 0, 0.5]], "relaxed_in": "r²SCAN", "starting_structure": "a measured one from the Crystallography Open Database"}, "values": {"filled_shells": {"Ho 5d": {"electrons_per_atom": 1.1, "centre_eV": -2.95, "lower_mark_eV": -4.9, "upper_mark_eV": -1.1}, "Bi 6s": {"electrons_per_atom": 1.7, "centre_eV": -8.14, "lower_mark_eV": -9.9, "upper_mark_eV": -1.2}, "Bi 6p": {"electrons_per_atom": 1.4, "centre_eV": -3.39, "lower_mark_eV": -4.6, "upper_mark_eV": -1.1}, "O 2p": {"electrons_per_atom": 5.0, "centre_eV": -2.31, "lower_mark_eV": -4.8, "upper_mark_eV": -0.7}, "Cl 3p": {"electrons_per_atom": 5.6, "centre_eV": -2.01, "lower_mark_eV": -3.7, "upper_mark_eV": -1.2}}, "shares_within_0.3_eV_of_the_valence_band_top_percent": {"O 2p": 65, "Cl 3p": 13, "Bi 6s": 12, "Bi 6p": 8, "Ho 5d": 1, "the rest": 2}, "shares_within_0.3_eV_of_the_conduction_band_bottom_percent": {"Bi 6p": 73, "Bi 6s": 5, "Ho 5d": 3, "O 2p": 3, "Cl 3p": 1, "the rest": 16}, "shares_of_the_highest_filled_state_percent": {"O 2p": 50, "Cl 3p": 25, "Bi 6s": 13, "Bi 6p": 10, "Ho 5d": 1, "the rest": 1}, "shares_of_the_lowest_empty_state_percent": {"Bi 6p": 76, "Bi 6s": 4, "Ho 5d": 3, "the rest": 17}}, "ground_state": {"method": "r²SCAN", "program": "our DFT code", "energy_above_hull_meV_per_atom": 0, "magnetic_order_without_4f_moments": "none"}, "notes_on_the_results": {"notes": ["The remaining notes are on the crystal's structure and ground state.", "The ground state's band edges weren't searched for again with spin–orbit coupling, so its gap with that may be too wide."]}, "run_times": {"this_property": ["Our DFT code, r²SCAN single point with density of states (8 atoms, 147 k-points, 1,575-point k-mesh for the density of states): 7 s on 16 vCPUs (AMD EPYC)."]}}